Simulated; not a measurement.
{"property": "XPS core-level shifts at a defect", "host": "zinc-blende ZnS", "formula": "ZnS", "space_group": "F-43m", "defect": "an interstitial H", "symbol": "H_i(-1)", "charge": -1, "series": ["Core-level shifts of the host's atoms around an interstitial guest in zinc-blende ZnS"], "method": "Every value is calculated by DFT, and not measured, in the plane-wave PAW program VASP 6.6.1. The cell has 216 sites, on a lattice from r²SCAN in our DFT code, with one mean-value k-point, a cutoff of 320 eV, a finer grid for the density than usual and the PAW files H, S_GW and Zn. The start is the lowest state of this charge in an earlier search of many sites, shapes and spins, in r²SCAN and HSE06. Its relaxation is in the meta-GGA r²SCAN, as a closed shell. That state's bonds, charges and core levels are used to choose at most three atoms, within 5.5 Å of the defect. On that structure, r²SCAN, the screened hybrid HSE06 and the GGA PBEsol give each one's binding energy as the difference of two total energies (ΔSCF), without and with a whole core hole. Its electron leaves the cell, the valence electrons relax, and the atoms and the other core electrons are held. The hole has no spin, and there is no spin–orbit coupling. Such an energy holds a constant of the PAW file, so only its shift is given, from a reference in the same supercell. Our own code aligns each cell with the perfect one by its far atoms' core levels, and takes out the potential of a charged defect's images, as Kumagai and Oba's point charges (Phys. Rev. B 89, 195205) in the crystal's calculated static permittivity. Bader charges are from critic2, with the smooth valence density summed in the whole density's basins, so they can differ from all-electron ones. The warm-ups start from neutral atoms' density, which in a charged cell draws a harmless warning from VASP's mixer (BRMIX).", "definitions": "A positive shift is to a higher binding energy. It's that between two peaks of one sample, with one Fermi level, in the limit of few defects. A defect that moves the Fermi level also moves all the peaks together, which isn't counted. A charged defect's own potential is counted, with no screening by free carriers or by a nearby defect of the other sign. The initial-state part is from the Kohn–Sham core level in the ground state, and the screening part is the rest, which is negative where the electrons screen the hole better than at the reference. The final state is the one that an SCF with a closed shell reached, and there are no satellites, widths or intensities. Few atoms lie beside a dilute defect, so a shift doesn't show that its peak could be seen. A small v is a vacancy.", "lab_check": "This method missed its lab check, whose mark was a mean miss of 25%. On 36 shifts of a host's atom with one or two known bonds changed, r²SCAN's mean miss was 0.63 eV, or 56% of the measured shifts' mean size (59% in HSE06 and 52% in PBEsol). Of the 34 that were measured at 0.3 eV or more, it gave 33 the right sign and 1 almost no shift, but it gave the smaller shift of Si–H in silicon the wrong sign. All are lines of O, C, Si, Ge or As, so no metal's line was checked, and none was measured at a lone defect in a bulk crystal. They are of the same bond at a surface, at an interface or in a film, where its strain, screening and charge differ. Our shift was too large in 13 of the 14 where our defect was charged (mostly O–H), and too small in 15 of the 22 where it was neutral. On 6 shifts between two forms of a guest, mostly in heavily doped or implanted samples, r²SCAN's mean miss was 2.55 eV (89%), with every sign right. Most of that miss is from two shifts in SiO₂ between forms of opposite charge, which it made about 2.5 times too large.", "known_error": "In our tests in r²SCAN, a cell about twice as large moved 35 shifts at 16 charged defects by a mean 0.02 eV (1.5% of their mean size) and at most 0.08, and 12 shifts at 6 neutral ones by a mean 0.04 eV (6%) and at most 0.15, at a deep defect in silicon. A cutoff of 600 eV with harder PAW files for the light elements moved 20 shifts by a mean 0.01 eV (0.7%). Like atoms' core levels in the perfect cells differ by up to 0.04 eV, and mostly by under 0.01, so a shift of under 0.1 eV means little. Searching 61 defects again, with three times the random moves, found a lower state at 7 of their 183 stable charges (4%).", "notes": ["H has no core level.", "In our tests on a few gas molecules, the frozen core of this PAW file for S made S 2p shifts about 6% larger than all-electron ΔSCF's in PySCF."], "lines": [{"line": "Zn 2p", "atom": "Zn2", "which": "the Zn whose bonds the defect changes most, or one of several such, which is on or near a site of its own, 1.8 Å from the nearest part of the defect", "neighbours_in_r²SCAN": "1 H at 1.78 Å, 4 S at 2.35 to 2.67 Å and 1 Zn at 2.99 Å", "Bader_charge_in_r²SCAN_e": 0.95, "against": "the line of Zn in the perfect crystal", "shift_eV": {"r²SCAN": -0.85, "HSE06": -0.85, "PBEsol": -0.82}, "agreement_between_methods": "The three methods agree on the sign. They span 0.03 eV, or 4% of their mean size.", "parts_in_r²SCAN_eV": {"initial_state": -0.87, "screening": 0.02}, "alignment_and_images_included_in_r²SCAN_eV": -0.28, "reference_sites_in_r²SCAN": [{"neighbours": "4 S at 2.33 Å", "Bader_charge_e": 0.94}]}, {"line": "S 2p", "atom": "S13", "which": "the S whose bonds the defect changes most, or one of several such, which is on or near a site of its own, 4.5 Å from the nearest part of the defect", "neighbours_in_r²SCAN": "4 Zn at 2.31 to 2.67 Å", "Bader_charge_in_r²SCAN_e": -0.94, "against": "the line of S in the perfect crystal", "shift_eV": {"r²SCAN": -0.68, "HSE06": -0.69, "PBEsol": -0.64}, "agreement_between_methods": "The three methods agree on the sign. They span 0.05 eV, or 7% of their mean size.", "parts_in_r²SCAN_eV": {"initial_state": -0.63, "screening": -0.05}, "alignment_and_images_included_in_r²SCAN_eV": -0.26, "reference_sites_in_r²SCAN": [{"neighbours": "4 Zn at 2.33 Å", "Bader_charge_e": -0.94}]}], "structure_in_r²SCAN": {"shape": "One H lies between the sites, with 2 Zn at 1.78 to 1.80 Å.", "largest_force_eV_per_Å": 0.03, "triplet_above_the_closed_shell_at_this_structure_and_k_point_eV": 2.71, "nearest_and_most_shifted_atoms": {"columns": "atom, x, y and z (Å from the defect's middle), Bader charge (e), and initial-state shift (eV; S 2p and Zn 2p) from its own site in the perfect crystal, or for one of the defect's own atoms from its reference", "rows": ["H1 0.000 0.000 0.000 -0.50 –", "Zn2 -1.053 -1.056 0.980 +0.95 -0.87", "Zn3 1.060 1.058 0.989 +0.95 -0.87", "Zn4 -1.316 1.312 -1.402 +0.96 -0.59", "Zn5 1.314 -1.317 -1.403 +0.96 -0.59", "S6 0.001 -0.001 2.799 -0.95 -0.76", "S7 -0.034 2.806 -0.139 -0.94 -0.55", "S8 2.808 -0.036 -0.139 -0.94 -0.55", "S9 -2.810 0.032 -0.140 -0.94 -0.55", "S10 0.035 -2.812 -0.140 -0.94 -0.55", "S11 0.000 -0.002 -2.843 -0.94 -0.41", "Zn12 -1.375 1.373 4.006 +0.94 -0.38", "S13 -2.607 -2.610 2.495 -0.94 -0.63", "Zn14 1.376 -1.377 4.006 +0.94 -0.38", "S15 2.611 2.608 2.498 -0.94 -0.63", "Zn16 -1.363 4.073 1.254 +0.94 -0.33"]}, "primitive_cell_Å": ["2.6951 -2.6951 0.0000", "-2.6951 0.0000 -2.6951", "2.6951 2.6951 0.0000"], "supercell_matrix": [[-3, 0, 3], [-3, 0, -3], [-3, -6, -3]], "nearest_image_Å": 16.2}, "run_times": ["r²SCAN relaxation in VASP, with core levels and a triplet's single point (217 atoms): 1,930 s on 16 vCPUs (AMD EPYC).", "r²SCAN relaxation of the perfect cell in VASP, with core levels (216 atoms): 794 s on 16 vCPUs (Intel Xeon).", "r²SCAN single point in VASP, and its Bader charges in critic2, 2 runs (216 to 217 atoms): 1,267 to 1,348 s each on 16 vCPUs (Intel Xeon).", "r²SCAN single points without a core hole and with each, in VASP, from a semilocal warm-up, 3 runs (216 to 217 atoms): 1,336 to 2,130 s each on 16 vCPUs (AMD EPYC, Intel Xeon).", "HSE06 single point without a core hole, in VASP, from a semilocal warm-up, 2 runs (216 to 217 atoms): 3,442 to 5,334 s each on 16 vCPUs (AMD EPYC).", "HSE06 single point with a core hole, in VASP, from a semilocal warm-up, 4 runs (216 to 217 atoms): 3,780 to 5,167 s each on 16 vCPUs (AMD EPYC, Intel Xeon).", "PBEsol single points without a core hole and with each, in VASP, from a semilocal warm-up, 3 runs (216 to 217 atoms): 1,178 to 1,486 s each on 16 vCPUs (AMD EPYC, Intel Xeon).", "PBEsol single point without a core hole, in VASP, from a semilocal warm-up (216 atoms): 475 s on 16 vCPUs (AMD EPYC)."]}